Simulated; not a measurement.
{"formula": "MgZn2N2", "space_group": "P-3m1", "property": "point defect", "of": {"defect": "Zn on N's site"}, "method": {"name": "HSE06 supercell at one k-point, with the atoms held where r²SCAN left them after a search in PBEsol, and corrected for its size", "program": "VASP 6.6.1, with our DFT code for the band gap and the permittivities, and pydefect 0.10.1 for the correction"}, "notes": ["Charges from +3 to −3 were calculated, in a supercell of 90 atoms whose images lie 9.9 Å apart. There, at one mean-value k-point, away from Γ, VASP relaxed 24 defect structures with PBEsol, and then, with r²SCAN, the best at each charge that the defect held. A relaxation stops, often at its first step in the second functional, once it is predicted to gain under 4 meV more in the first or 8 meV in the second, and that gain is counted. One that runs out of steps may have up to 50 meV left. The size correction (after Kumagai and Oba) uses a static permittivity of 18 to 59 by axis."], "caution": "Some of these results are doubtful; see the notes after them.", "structure": {"cell": {"a": 3.309, "c": 5.73}, "sites": [["Mg", "1a", 0, 0, 0], ["Zn", "2d", "1/3", "2/3", 0.3476], ["N", "2d", "1/3", "2/3", 0.7665]], "relaxed_in": "r²SCAN", "starting_structure": "a calculated one from the Alexandria database"}, "values": {"host_band_gap_eV": 1.45, "stable_charges": [3, 2, 1, 0], "further_charges_may_be_stable": true, "transition_levels": [{"charges": "+3/+2", "above_valence_band_eV": 1.08, "below_conduction_band_eV": 0.37}, {"charges": "+2/+1", "above_valence_band_eV": 1.25, "below_conduction_band_eV": 0.2}, {"charges": "+1/0", "above_valence_band_eV": null, "below_conduction_band_eV": null}]}, "ground_state": {"method": "r²SCAN", "program": "our DFT code", "energy_above_hull_meV_per_atom": 30, "magnetic_order": "none"}, "notes_on_the_results": {"notes": ["VASP then ran HSE06 on four of the defect's structures and on the perfect cell, with the atoms held. Those are the states that were stable in r²SCAN or might become so, and the hybrid hasn't tested any other charge. The valence-band top is the perfect cell's highest level, moved by r²SCAN's step from its k-point to the true top, and the gap of 1.5 eV is HSE06's by our DFT code.", "As the Fermi level rises through the gap, the defect's charge goes from +3 to +2, then +1, then 0. (+3/+2) lies 1.08 eV above the valence-band top and 0.37 eV below the conduction-band bottom. (+2/+1) lies 1.25 eV above the valence-band top and 0.20 eV below the conduction-band bottom. (+1/0) isn't settled: at a charge of 0, not every starting structure settled in the search for a distortion that traps its electron. It isn't known whether the defect can turn negative.", "Counting from the valence-band top, the study from r²SCAN's energies, in the same gap, has (+3/+2) at 1.09 eV; (+2/+1) at 1.27 eV; (+1/0) not settled.", "At a charge of +1, it has 5 Zn at 2.37 to 2.49 Å and 3 Mg at 2.55 to 2.64 Å, where N had 4 Zn at 2.02 to 2.40 Å and 3 Mg at 2.33 Å, and one Zn atom has moved 0.7 Å towards the defect's site. At a charge of +2, with one unpaired electron and 34% of the atoms' spin on two Zn, it has 5 Zn at 2.39 to 2.75 Å and 3 Mg at 2.59 to 2.64 Å, where N had 4 Zn at 2.02 to 2.40 Å and 3 Mg at 2.33 Å. At a charge of +3, it has 4 Zn at 2.41 to 2.55 Å and 3 Mg at 2.64 Å, where N had 4 Zn at 2.02 to 2.40 Å and 3 Mg at 2.33 Å.", "These further numbers aren't settled. By HSE06's own states, at +3, +2, +1 and 0, (+1/0) lies 0.14 eV inside the conduction band.", "No charge more positive than +3 was calculated, though it may reach one, so a level may be missing. Only the nearest neighbours are listed, so longer bonds may be left out.", "In r²SCAN another spin lay about as low at a charge of +1. The hybrid wasn't run with that spin, so such a charge may be more stable than it seems here.", "The charge +2 is stable by only 0.08 eV, which is within this method's error, so it may not be stable at all.", "The remaining notes are on the crystal's structure and ground state.", "At its size, the gap in r²SCAN is typically 20 to 40% too narrow, by our tests, and can be under half the real one."], "on_the_method": {"known_error": "This sort of defect wasn't checked systematically, but donors' levels deeper than 0.1 eV were 0.3 eV from measured ones on average, and anion vacancies' 0.5 eV."}}, "run_times": {"this_property": ["Our DFT code, r²SCAN single point (5 atoms, 196 k-points): 4 s on 4 vCPUs (AMD EPYC).", "Our DFT code, HSE06 single point (5 atoms, 320 k-points): 12 s on 16 vCPUs (AMD EPYC).", "Our DFT code, r²SCAN single point with band energies (5 atoms, 375 k-points, bands at 4 k-points): 5 s on 4 vCPUs (AMD EPYC).", "Our DFT code, r²SCAN DFPT Γ-point phonons, permittivity and Born charges with their ground state (5 atoms, 847 k-points, further k-points of its own for the field's response): 34 s on 4 vCPUs (Intel Xeon 6975P-C).", "pydefect, finite-size charge corrections, 39 runs: 2 to 3 s each on 4 vCPUs, summing to 96 s.", "Its runs, timed or not, include those on the perfect crystal, and the semilocal search for the defect's structures."]}}